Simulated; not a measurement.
{"formula": "CsFe4HC13O13", "space_group": "Cc", "property": "magnetic ground state among collinear orders", "method": {"name": "r²SCAN+rVV10", "program": "dft", "known_error": "On insulators without a U in our tests, it told rightly whether a magnet has a net moment or is an antiferromagnet in 124 of 135, missed measured ordered moments by 0.4 μB on average, and gave an order to 9 of 22 that really have none. Its competing phases and elements may have used any of our builds. Put on one zero, their energies agreed within 0.13 meV per atom in nine of ten, but about one magnetic run in fifty ended in another state."}, "notes": ["The gap in r²SCAN+rVV10 is typically 20 to 30% too narrow, by our tests."], "caution": "Some of these results are doubtful; see the notes after them.", "values": {"magnetic_order": "none", "kind_of_order_is_decided_in_this_method": true, "net_moment_μB_per_formula_unit": 0.0}, "structure": {"cell": {"a": 9.373, "b": 13.875, "c": 14.816, "beta": 92.89}, "sites": [["Cs", "4a", 0.0005, 0.0473, 0.0022], ["Fe", "4a", 0.0158, 0.3293, 0.6935], ["Fe", "4a", 0.2092, 0.2874, 0.8182], ["Fe", "4a", 0.3033, 0.2523, 0.2715], ["Fe", "4a", 0.4702, 0.1267, 0.3599], ["H", "4a", 0.4915, 0.0762, 0.2612], ["C", "4a", 0.0051, 0.2303, 0.6209], ["C", "4a", 0.0246, 0.2398, 0.8047], ["C", "4a", 0.105, 0.4504, 0.9034], ["C", "4a", 0.1895, 0.3666, 0.6713], ["C", "4a", 0.1792, 0.2709, 0.356], ["C", "4a", 0.2141, 0.1556, 0.2205], ["C", "4a", 0.2357, 0.2398, 0.926], ["C", "4a", 0.2321, 0.3361, 0.1908], ["C", "4a", 0.3037, 0.1965, 0.7643], ["C", "4a", 0.3316, 0.0429, 0.3652], ["C", "4a", 0.348, 0.3755, 0.8243], ["C", "4a", 0.4369, 0.0862, 0.1178], ["C", "4a", 0.432, 0.1848, 0.4611], ["O", "4a", 0.0023, 0.1653, 0.5724], ["O", "4a", 0.0916, 0.2799, 0.4069], ["O", "4a", 0.1469, 0.0944, 0.1869], ["O", "4a", 0.1806, 0.493, 0.4374], ["O", "4a", 0.1833, 0.3892, 0.1385], ["O", "4a", 0.2436, 0.014, 0.8723], ["O", "4a", 0.2458, 0.2079, 0.9979], ["O", "4a", 0.2869, 0.3962, 0.6343], ["O", "4a", 0.3674, 0.1378, 0.7295], ["O", "4a", 0.3909, 0.0291, 0.0683], ["O", "4a", 0.4073, 0.2228, 0.5276], ["O", "4a", 0.444, 0.4272, 0.8308], ["O", "4a", 0.4617, 0.3384, 0.3179]], "relaxed_in": "r²SCAN+rVV10", "starting_structure": "a measured one from the Crystallography Open Database"}, "ground_state": {"method": "r²SCAN+rVV10", "program": "dft", "energy_above_hull_meV_per_atom": 389}, "notes_on_the_results": {"notes": ["Its volume ends 6% smaller than in the measured structure from which it began.", "No moments survive from a start with parallel spins."]}}